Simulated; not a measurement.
{"formula": "GdCrB4", "space_group": "Pbam", "property": "Bader charges", "method": {"name": "r²SCAN, with Bader's analysis of the density", "program": "our DFT code", "known_error": "In our tests on over 100 crystals, our DFT code's and VASP's mean charges of an element differed by 0.01 e in the median, and by about 0.3 e at most, in perchlorates, where our DFT code's match a calculation with all the electrons."}, "notes": ["Sites are numbered by element in the order of the structure's list, and are given only where an element's atoms differ by 0.05 e or more.", "A Bader charge is not an oxidation state: in a salt it's usually smaller, and in an alloy it also counts how the atoms share the space.", "Our own script averages the atoms' charges, and gives any maximum of the density on a bond between two like atoms of a non-metal or metalloid to those atoms.", "Electrons between the atoms, as in an electride, count as an atom's unless the density has a maximum there.", "The remaining notes are on the crystal's structure and ground state.", "r²SCAN can give a metal moments that are too large, or that the real one lacks, and can choose the wrong order."], "caution": "The crystal's structure or ground state is in some doubt; see the notes after the results.", "values": {"mean_charges_e": {"Gd": 1.61, "Cr": 0.9, "B": -0.63}, "charges_of_unlike_sites_e": {"B1": -0.62, "B2": -0.66, "B3": -0.59, "B4": -0.64}, "mean_basin_volumes_Å3": {"Gd": 14.2, "Cr": 9.5, "B": 9.1}}, "structure": {"cell": {"a": 5.974, "b": 11.537, "c": 3.484}, "sites": [["Gd", "4g", 0.1237, 0.1514, 0], ["Cr", "4g", 0.126, 0.4174, 0], ["B", "4h", 0.025, 0.6905, 0.5], ["B", "4h", 0.1125, 0.5463, 0.5], ["B", "4h", 0.1388, 0.9677, 0.5], ["B", "4h", 0.219, 0.8158, 0.5]], "relaxed_in": "r²SCAN", "starting_structure": "a calculated one from the Materials Project"}, "ground_state": {"method": "r²SCAN", "program": "our DFT code", "energy_above_hull_meV_per_atom": 0, "magnetic_order": "antiferromagnetic", "kind_of_order_is_decided_in_this_method": false}, "notes_on_the_results": {"notes": ["The remaining notes are on the crystal's structure and ground state.", "The magnetic order is undecided, since the lowest states are too close to rank with confidence."]}, "run_times": {"this_property": ["Our DFT code, r²SCAN single point with Bader charges (24 atoms, 360 k-points, spin-polarised): 1.8 min on 16 vCPUs (AMD EPYC)."]}}